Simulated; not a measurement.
{"formula": "ZnInGaO4", "space_group": "R3m", "property": "a dopant's or impurity's charge states, levels and formation energy", "of": {"defect": "K on Ga's site"}, "series": ["Guests on Ga's site in ZnInGaO4 (R3m)", "K on Ga's site in different crystals"], "results": {"r²SCAN": {"method": {"name": "r²SCAN supercell at one k-point, searched from several starting structures in PBEsol, corrected for its size, and set against HSE06's band edges", "program": "VASP 6.6.1 for the supercells and the alignment of the band edges, and our DFT code for the host's permittivities, gap in HSE06 and competing phases, with our own scripts for the search, the relaxations and the size correction", "known_error": "As it's run here, against 16 measured levels of s and p elements on a site (12 in Si or Ge), this method was 0.09 eV off on average, or 7% of the gap (34% at worst), where guessing mid-gap is 31% off. That passed our mark. It gave no value for 2 more. The tests of the method as it's run here weren't blind: the calculation, and our rules for which values count, were refined after results on those cases had been seen, though nothing was fitted to them. Localised holes have come out as much as 0.8 eV too deep, which for Zn in Ga₂O₃ was 108% of the measured depth. Formation energies were checked only for 8 interstitial 3d metals in Si, and were 0.43 eV (16%) from measured ones on average, and mostly too low.", "formation_energies": "They are VASP's, all lowered by 0.03 eV, which is our DFT code's difference from it on single points at a charge of −2, each with its own elements. That is because VASP's PAW files here are lighter."}, "values": {"host_band_gap_in_HSE06_eV": 3.03, "stable_charges": [0, -1, -2], "further_charges_may_be_stable": true, "transition_levels": [{"charges": "0/-1", "above_valence_band_eV": null, "below_conduction_band_eV": null}, {"charges": "-1/-2", "rests_on": "the carrier's orbital in the distorted cell without it, which avoids self-interaction", "above_valence_band_eV": 1.7, "below_conduction_band_eV": 1.33, "kind": "hole localised at the defect"}], "formation_energy_with_fermi_level_at_valence_band_top_eV": {"0": null, "-1": 6.32, "-2": 8.01}, "formation_energy_with_fermi_level_in_mid_gap_eV": 4.8, "growth_for_these_energies": {"favours_the_defect": "most", "chemical_potentials_from_elements_at_0_K_eV": {"K": -2.23, "Ga": -3.76}, "in_equilibrium_with": ["the phases into which the crystal would decompose, in its place", "O₂ gas at 1000 K and 1 bar", "solid ZnO from the Materials Project", "solid ZnGa₂O₄ from the Materials Project", "solid KGaO₂ from the Materials Project"]}, "unpaired_electrons": {"-1": 1, "-2": 0}, "capture_of_a_carrier": {"charge_before": -1, "captures": "electron", "zero_phonon_line_eV": 1.33, "relaxation_energy_eV": 1.06, "mean_phonon_energy_meV": 41, "huang_rhys_factor": 26.0, "classical_barrier_to_nonradiative_capture_eV": 0.02, "emission_peak_if_radiative_eV": null, "emission_width_at_300_K_eV": null}}, "bader_charges": {"method": "Bader's partition of r²SCAN's density in our DFT code, on VASP's structures and spins, in units of e. They are usually much smaller than formal charges.", "by_the_cell's_charge": {"−2": {"guest": 0.77, "atom_that_it_replaces": 1.99, "nearest_neighbours": [{"element": "O", "count": 5, "mean_charge": -1.34, "in_the_perfect_crystal": -1.33}]}}}, "second_code": {"method": "Our DFT code repeated the stable states in r²SCAN as single points on VASP's structures and spins, with its own PAW files and its own energies of the elements. It then searched each for a lower electronic state, with the spin free and the atoms held. The structures, the band edges, any change in a larger supercell and any hydrogen-like estimate are taken from the first calculation, so those aren't checked. For a localised carrier only the closed shell at its structure was repeated, since its energy is taken from that.", "levels_above_valence_band": {"(−1/−2)": {"VASP_eV": 1.7, "dft_eV": 1.69, "difference_as_percent_of_the_gap": -0.2}}, "formation_energy_from_the_elements_in_mid_gap": {"VASP_eV": 6.37, "dft_eV": 6.34, "difference_as_percent": -0.5}, "search_by_charge": {"−2": "It found no state more than 0.05 eV lower."}}}, "HSE06": {"method": {"name": "HSE06 supercell at one k-point, with the atoms relaxed from where r²SCAN left them after a search in PBEsol, and from its own state with a further hole, and corrected for its size", "program": "Our DFT code, after the semilocal runs in VASP 6.6.1, with our own scripts for the search, the relaxations and the size correction", "known_error": "As it's run here, against 18 measured levels of s and p elements on a site (13 in Si or Ge), this method was 0.08 eV off on average, or 9% of the gap (36% at worst), and mostly too high, where guessing mid-gap is 32% off. That passed our mark. The tests of the method as it's run here weren't blind: the calculation, and our rules for which values count, were refined after results on those cases had been seen, though nothing was fitted to them. It usually binds a localised hole less deeply than the study in r²SCAN does."}, "values": {"host_band_gap_eV": 3.06, "stable_charges": [0, -1, -2], "further_charges_may_be_stable": true, "transition_levels": [{"charges": "0/-1", "above_valence_band_eV": 0.61, "below_conduction_band_eV": 2.44}, {"charges": "-1/-2", "above_valence_band_eV": 1.52, "below_conduction_band_eV": 1.53}], "capture_of_a_carrier": {"charge_before": -1, "captures": "electron", "zero_phonon_line_eV": 1.53, "relaxation_energy_eV": 1.14, "mean_phonon_energy_meV": 42, "huang_rhys_factor": 27.4, "classical_barrier_to_nonradiative_capture_eV": 0.03, "emission_peak_if_radiative_eV": null, "emission_width_at_300_K_eV": null}}}, "DD-RSH-CAM": {"method": {"name": "DD-RSH-CAM supercell at one k-point, with the atoms relaxed from where r²SCAN left them after a search in PBEsol, and from its own state with a further hole, and corrected for its size", "program": "Our DFT code, after the semilocal runs in VASP 6.6.1, with our own scripts for the search, the relaxations and the size correction", "known_error": "As it's run here, against 16 measured levels of s and p elements on a site (13 in Si or Ge), this method was 0.10 eV off on average, or 10% of the gap (42% at worst), and mostly too high, where guessing mid-gap is 31% off. That passed our mark. It gave no value for 2 more. The tests of the method as it's run here weren't blind: the calculation, and our rules for which values count, were refined after results on those cases had been seen, though nothing was fitted to them. Localised holes have come out over 1 eV too deep, which for Li in MgO is over 150% of the measured depth."}, "values": {"host_band_gap_eV": 4.49, "stable_charges": [0, -1, -2], "further_charges_may_be_stable": true, "transition_levels": [{"charges": "0/-1", "above_valence_band_eV": 1.9, "below_conduction_band_eV": 2.58}, {"charges": "-1/-2", "above_valence_band_eV": 2.94, "below_conduction_band_eV": 1.55}], "capture_of_a_carrier": {"charge_before": 0, "captures": "electron", "zero_phonon_line_eV": 2.58, "relaxation_energy_eV": 1.1, "mean_phonon_energy_meV": 49, "huang_rhys_factor": 22.4, "classical_barrier_to_nonradiative_capture_eV": 0.49, "emission_peak_if_radiative_eV": 1.48, "emission_width_at_300_K_eV": 0.64}}}}, "agreement": "The functionals r²SCAN, HSE06 and DD-RSH-CAM agree that this defect can turn negative (an acceptor level), and that it is stable at a charge of 0, −1 and −2. A level counts here however deep it is, and needn't dope the crystal. Further charges may be stable in each. Of the levels that can be compared, (0/−1) differs most: HSE06 and DD-RSH-CAM put it 20% and 42% of the way up their gaps, and differ by 22% of the gap. Levels that aren't settled in r²SCAN are left out of this comparison, and may differ more. These results aren't independent: the hybrids start from r²SCAN's structures and spins, from each other's, or from their own with a further hole, and try no other charge, and r²SCAN takes HSE06's band edges.", "formation_energy_from_the_elements_in_mid_gap": {"about": "The guest comes from its element at 0 K, and any atom that it replaces returns to its own, so no compound limits their chemical potentials. The Fermi level is in the middle of HSE06's gap, and each method has its own lowest charge there. The elements have r²SCAN's structures and magnetic orders in each method, but for weak moments and moves worth under 0.05 eV, and any change that r²SCAN found in a larger supercell is added in each, unless the notes on HSE06 say otherwise. Unless it's noted otherwise, the r²SCAN and rev-vdW-DF2 values are VASP's, shifted by our DFT code's difference from it on single points in r²SCAN. The HSE06 value comes from the same code and supercells as its levels, with no dispersion forces. The rev-vdW-DF2 value comes from single points in VASP on r²SCAN's structures and spins, at each charge within 0.5 eV of the lowest in r²SCAN. HSE06's and rev-vdW-DF2's formation energies haven't been checked against measurements. The charge in mid-gap is −1 in r²SCAN, −2 in HSE06.", "r²SCAN": {"program": "VASP, shifted towards our DFT code", "charge": -1, "energy_eV": 6.34}, "HSE06": {"program": "our DFT code", "charge": -2, "energy_eV": 6.8, "by_charge_with_fermi_level_at_valence_band_top_eV": {"0": 7.72, "−1": 8.34, "−2": 9.86}}, "rev-vdW-DF2": {"no_value": "In r²SCAN the state in mid-gap has a localised carrier that this functional isn't expected to hold, so it wasn't run."}, "agreement": {"on_the_sign": "they agree", "spread_eV": 0.46, "spread_as_percent_of_the_mean_size": 7}}, "explaining_quantities": {"about": "These are for the first supercell, and the charges that came out stable, except those whose energy is only an estimate. Each functional relaxes from the last one's structure, and stops once it's predicted to gain under 8 meV more (16 in r²SCAN, after its first step), so distances may be a few hundredths of an Å off its own minimum, or still the last one's. One k-point can split bonds that should be equal, by as much as 6% for a soft centre in a narrow gap, and so a splitting of that size doesn't show a real distortion. A guest's move off its site may be false too. Orbitals are Kohn–Sham ones at the supercell's one k-point, which misses the band edges, and count from that functional's own valence-band top with no correction for the cell's charge, so they aren't transition levels. The nearest atoms needn't all be bonded.", "host_band_edges_on_r²SCAN's_structure_with_the_mean_potentials_aligned": {"r²SCAN": {"valence_band_top_eV": 0.0, "conduction_band_bottom_eV": 1.76}, "HSE06": {"valence_band_top_eV": -0.96, "conduction_band_bottom_eV": 2.07}}, "host_static_permittivity_in_r²SCAN_principal_values": [9.4, 9.4, 13.0], "r²SCAN": {"moments_and_shares": "within VASP's atomic spheres", "nearest_atoms_of_the_replaced_atom_Å": {"O": [1.91, 1.91, 1.91, 1.95, 1.97]}, "by_charge": {"-1": {"nearest_atoms_Å": {"O": [2.28, 2.29, 2.29, 2.29, 2.35]}, "guest_off_its_site_Å": 0.05, "largest_move_of_a_host_atom_Å": 0.44, "percent_of_the_trapped_carrier_on_the_guest": 7}, "-2": {"nearest_atoms_Å": {"O": [2.3, 2.3, 2.3, 2.36, 2.49]}, "guest_off_its_site_Å": 0.18, "largest_move_of_a_host_atom_Å": 0.7, "the_cell's_moment_μB": 0, "highest_filled_orbital": {"eV": 0.16, "percent_on_the_guest": 0}, "lowest_empty_orbital": {"eV": 3.01, "percent_on_the_guest": 1}}}}, "HSE06": {"moments_and_shares": "Hirshfeld's and Voronoi's, in our DFT code", "nearest_atoms_of_the_replaced_atom_Å": {"O": [1.91, 1.91, 1.91, 1.95, 1.97]}, "by_charge": {"0": {"nearest_atoms_Å": {"O": [2.26, 2.28, 2.29, 2.29, 2.38]}, "guest_off_its_site_Å": 0.03, "largest_move_of_a_host_atom_Å": 0.44, "the_cell's_moment_μB": 2, "moment_on_the_guest_μB": 0.08, "highest_filled_orbital": {"eV": 0.22, "percent_on_the_guest": 0}, "lowest_empty_orbital": {"eV": 1.12, "percent_on_the_guest": 4}}, "-1": {"nearest_atoms_Å": {"O": [2.28, 2.3, 2.3, 2.3, 2.37]}, "guest_off_its_site_Å": 0.05, "largest_move_of_a_host_atom_Å": 0.45, "the_cell's_moment_μB": 1, "moment_on_the_guest_μB": 0.04, "highest_filled_orbital": {"eV": 0.25, "percent_on_the_guest": 0}, "lowest_empty_orbital": {"eV": 1.95, "percent_on_the_guest": 4}}, "-2": {"nearest_atoms_Å": {"O": [2.29, 2.29, 2.3, 2.34, 2.49]}, "guest_off_its_site_Å": 0.15, "largest_move_of_a_host_atom_Å": 0.68, "the_cell's_moment_μB": 0, "highest_filled_orbital": {"eV": 0.26, "percent_on_the_guest": 1}, "lowest_empty_orbital": {"eV": 4.32, "percent_on_the_guest": 1}}}}, "DD-RSH-CAM": {"moments_and_shares": "Hirshfeld's and Voronoi's, in our DFT code", "nearest_atoms_of_the_replaced_atom_Å": {"O": [1.91, 1.91, 1.91, 1.95, 1.96]}, "by_charge": {"0": {"nearest_atoms_Å": {"O": [2.26, 2.29, 2.29, 2.29, 2.38]}, "guest_off_its_site_Å": 0.03, "largest_move_of_a_host_atom_Å": 0.44, "the_cell's_moment_μB": 2, "moment_on_the_guest_μB": 0.08, "highest_filled_orbital": {"eV": 0.3, "percent_on_the_guest": 0}, "lowest_empty_orbital": {"eV": 3.5, "percent_on_the_guest": 5}}, "-1": {"nearest_atoms_Å": {"O": [2.3, 2.31, 2.31, 2.31, 2.39]}, "guest_off_its_site_Å": 0.03, "largest_move_of_a_host_atom_Å": 0.46, "the_cell's_moment_μB": 1, "moment_on_the_guest_μB": 0.04, "highest_filled_orbital": {"eV": 0.34, "percent_on_the_guest": 0}, "lowest_empty_orbital": {"eV": 4.48, "percent_on_the_guest": 5}}, "-2": {"nearest_atoms_Å": {"O": [2.3, 2.3, 2.3, 2.34, 2.49]}, "guest_off_its_site_Å": 0.11, "largest_move_of_a_host_atom_Å": 0.63, "the_cell's_moment_μB": 0, "highest_filled_orbital": {"eV": 0.4, "percent_on_the_guest": 2}, "lowest_empty_orbital": {"eV": 5.81, "percent_on_the_guest": 1}}}}}, "structure": {"host": {"relaxed_in": "r²SCAN", "relaxed_by": "our DFT code", "cell": {"a": 3.311, "c": 25.765}, "sites": [["Zn", "3a", 0, 0, 0], ["In", "3a", 0, 0, 0.2157], ["Ga", "3a", 0, 0, 0.4317], ["O", "3a", 0, 0, 0.0977], ["O", "3a", 0, 0, 0.3553], ["O", "3a", 0, 0, 0.5074], ["O", "3a", 0, 0, 0.9235]], "starting_structure": "a calculated one from the Materials Project"}, "defect_in_r²SCAN": {"supercell_vectors_Å": [[-4.966, -8.601, 0.0], [4.966, -8.601, 0.0], [-1.655, -4.779, 8.588]], "the_16_nearest_atoms_from_the_guest_by_charge_Å": {"-1": [["O", 0.01, -0.01, 2.28], ["O", -1.98, 1.14, -0.16], ["O", 1.97, 1.15, -0.18], ["O", -0.01, -2.29, -0.17], ["O", -0.01, 0.01, -2.35], ["Zn", -0.01, -2.05, -2.41], ["Zn", 1.77, 1.03, -2.41], ["Zn", -1.8, 1.04, -2.42], ["Ga", 1.67, -2.9, 0.05], ["Ga", 3.35, 0.01, 0.05], ["Ga", -1.69, -2.9, 0.06], ["Ga", 1.67, 2.92, 0.06], ["Ga", -1.69, 2.92, 0.04], ["Ga", -3.37, 0.01, 0.04], ["In", -1.67, 0.96, 3.08], ["In", -0.01, -1.91, 3.16]], "-2": [["O", 1.97, 1.17, 0.07], ["O", -0.03, -2.3, 0.08], ["O", -1.99, 1.15, 0.0], ["O", -0.02, 0.01, 2.36], ["O", -0.03, 0.02, -2.49], ["Zn", 1.68, 1.02, -2.29], ["Zn", -0.05, -1.97, -2.3], ["Zn", -1.75, 1.0, -2.27], ["Ga", 3.34, 0.01, 0.18], ["Ga", 1.66, -2.9, 0.18], ["Ga", -1.7, 2.92, 0.17], ["Ga", -3.38, 0.01, 0.17], ["Ga", 1.67, 2.93, 0.25], ["Ga", -1.7, -2.92, 0.25], ["In", 1.63, 0.96, 3.21], ["In", -0.02, -1.9, 3.21]]}}}, "notes": {"on all the methods": ["Charges from 0 to −2 were calculated, in a supercell of 63 atoms whose images lie 9.9 Å apart. There, at one mean-value k-point, away from Γ, VASP relaxed 40 defect structures with PBEsol, and then, with r²SCAN, the best at each charge that the defect held. A relaxation stops, often at its first step in the second functional, once it is predicted to gain under 4 meV more in the first or 8 meV in the second (16 after its first step), and that gain is counted. One that runs out of steps may have up to 50 meV left. The size correction (after Kumagai and Oba) uses a static permittivity of 9.4 to 13.0 by axis. Of the structures in PBEsol, 24 began from random distortions, at charges of 0 and −2. Where PBEsol left other forms near the best there, the lowest few were relaxed in r²SCAN too. Last, three in PBEsol began from the best structure of a nearby charge. That stage found no clearly lower state that is counted.", "With r²SCAN, VASP also ran the states that are stable or nearly so in a larger supercell, of 175 atoms whose images lie 12.8 Å apart, but not every run there finished and came to rest. So they all keep the first cell's energies.", "Only the nearest neighbours are listed, so longer bonds may be left out.", "Every value leaves out spin–orbit coupling, which in r²SCAN narrows the host's gap by 0.02 eV (1%).", "The host was relaxed with its symmetry kept. On a coarser k-mesh that both codes took, VASP's gap with the supercell's PAW files differs from our DFT code's in HSE06 by −0.051 eV (−1.7%), and in DD-RSH-CAM by −0.065 eV (−1.5%). The conduction-band bottom is set by our DFT code's gap, so depths below it from VASP's cells would change by as much against VASP's own.", "DD-RSH-CAM's share of exact exchange comes from the electronic permittivity in r²SCAN, and wasn't made self-consistent. Fitted to the screening in the random-phase approximation on r²SCAN's bands, its inverse range is 1.45 Å⁻¹.", "The search can still miss a lower structure. In 91 settled defects of a random sample, twelve further random starting structures at each charge that they held lowered the least energy at some Fermi level by over 0.1 eV in 11, in r²SCAN's first supercell. The median of those falls was 0.4 eV (17% of the gap), and the largest 1.9 eV. Counting unstable charges too, 27 of 424 states fell by over 0.1 eV. This record's values include no such further random structures.", "To scale any error here, 0.1 eV is 3.3% of this crystal's gap in HSE06. The tests and other runs of ours that the methods' notes cite mostly used earlier builds of the programs."], "on r²SCAN": ["Aligned by the mean electrostatic potential, HSE06's valence-band top lies 0.96 eV below r²SCAN's, and its conduction-band bottom 0.32 eV above r²SCAN's, whose gap is 1.76 eV with the supercell's settings. Unless it is said below, a deep level stays put while those edges move, so its depth changes by that edge's shift.", "The level (0/−1) isn't given: a further hole may well be held like the one before it, but this method can't show how deeply. At the level (−1/−2) the hole is localised on a single O (one with 1 In, 1 K and 3 Zn neighbours). Its energy is taken from the orbital that it empties, in the distorted cell with that orbital filled, since r²SCAN would spread it out, and moves with the valence-band top from r²SCAN to HSE06. It isn't known whether the defect can turn positive.", "At a charge of −2, it has 5 O at 2.30 to 2.49 Å, where Ga had 5 O at 1.91 to 1.97 Å, and one O atom has moved 0.7 Å away from the defect's site. At a charge of −1 the defect has the localised hole. 75% of its orbital is on one O, with 7% on one K nearby. The O's 3 bonds to Zn, of 1.99 Å, lengthen by 0.07 Å, its bond to K, of 2.49 Å, shortens by 0.14 Å, and its bond to In, of 2.50 Å, lengthens by 0.62 Å. The O moves 0.31 Å relative to those neighbours.", "At a charge of 0 it or the atoms near it can rearrange, but the best such structure that was found misses being stable by 0.29 eV where it comes nearest: it has 5 O at 2.30 to 2.40 Å and 1 Zn at 2.71 Å, where Ga had 5 O at 1.91 to 1.97 Å, and lies 0.8 Å off the site, and 3 O atoms have moved 0.7 to 1.0 Å off their sites, and two O have formed a bond of 1.51 Å.", "These energies put the crystal 22 meV per atom above its competing phases of other formulas, which is within the functional's error, so it is taken as level with them, which narrows the chemical potentials' range or fixes them.", "At a charge of −1 the defect can capture an electron from the conduction-band bottom, which frees 1.33 eV. The atoms then move, by 4.8 amu^½ Å in mass-weighted distance, and give 1.06 eV to phonons, so the emission peaks at 0.28 eV. Of that relaxation, 0.41 eV is the correction for the cell's size, mostly for the ions' polarisation beyond it. The motion and its forces are only those within the cell. By the forces that set off that motion, the phonons' mean energy is 41 meV, and so the Huang–Rhys factor is 26. That makes the band 0.49 eV wide at half its height in the cold, and 0.60 eV at 300 K. The two states' parabolas cross 0.02 eV up, which is the classical barrier to capture without light. Any error in HSE06's gap passes into these energies. Stiff modes rule the phonons' mean energy, so the Huang–Rhys factor is a lower bound. By these energies so much of what the capture frees goes to phonons that it would hardly give light, so its peak and width are only for information. In our tests of an earlier version of this method in GaN, emission peaks were 0.15 to 0.9 eV too low, or 4 to 26% of its gap.", "These further numbers aren't settled. By r²SCAN's own states, at 0, −1 and −2, without the trapped one, (0/−2) lies 0.82 eV above the valence-band top, and the metastable (0/−1) lies 0.98 eV above the valence-band top. A carrier in a wide orbital is counted from its band edge there, and moves with it from r²SCAN to HSE06. The energy of so spread a hole depends on the cell. At its one k-point, the perfect crystal's highest filled level lies 0.15 eV below the valence-band top.", "By this method a hole also traps itself in the perfect crystal, by perhaps 0.25 eV, so no more than the rest of its depth binds it to the defect.", "These numbers aren't settled, and are only for information. With the Fermi level at the valence-band top, the formation energy came out at 6.09 eV or less at a charge of 0. A bound isn't a run's energy, but that of the next charge with a weakly bound carrier added.", "O₂ is taken as no richer than at 1000 K and 1 bar, and all else is at 0 K.", "The supercell's shape and volume were held, and the strain around this K reaches its images, so the formation energies may be too high or too low.", "HSE06 often makes so wide a gap too narrow, by a few tenths of an eV or, in the widest, by over 2 eV, so levels may lie further from one edge or both than is given, and one just inside the true gap may be missed. The edges' error also passes into the formation energies of charged states, and of those with a shallow or localised carrier.", "The chemical potentials rest on energies at 0 K in r²SCAN, by our DFT code, of the elements, the host and any competing phases, each relaxed within its symmetry and searched for lower magnetic states in small cells. Those phases were picked from lists of known and predicted crystals by earlier calculations and learned potentials' estimates, so one may have been missed. Unmeasured cells that seem to be only the host with a little of the guest weren't counted."], "on HSE06": ["Our DFT code then relaxed the perfect cell and five of the defect's structures in HSE06, on the same lattice. The perfect cell's atoms moved by up to 0.01 Å, which gained 0.02 eV, and the defect's structures were given the same moves beforehand. The valence-band top and the gap of 3.06 eV are HSE06's by our DFT code for the crystal's own cell, whose atoms were relaxed likewise, but on a k-mesh and with its symmetry kept. That widened the gap by 0.03 eV.", "At each structure's end our DFT code searched for a lower electronic state, with the net spin free. The atoms were held in that search, so it can miss a state that is lower only once they have moved. For the states that count it found none more than 0.03 eV lower.", "At a charge of 0 the defect was also relaxed from this hybrid's state at a charge of −1, with a further hole put on another O nearby, which gave the state that counts, whose gain on relaxing is from there.", "As the Fermi level rises through the gap, the defect's charge goes from 0 to −1, then −2. (0/−1) lies 0.61 eV above the valence-band top and 2.44 eV below the conduction-band bottom. (−1/−2) lies 1.52 eV above the valence-band top and 1.53 eV below the conduction-band bottom. No positive state was found to be stable in the gap.", "Counting from the valence-band top, the study from r²SCAN's energies, in HSE06's gap of 3.03 eV on r²SCAN's structure, has (0/−1) not settled; (−1/−2) at 1.70 eV. That study's energy at a charge of −1 isn't plain r²SCAN's, whose self-interaction tends to spread a carrier. The trapped hole's energy is taken from its orbital, as calculated in the same structure without that carrier.", "At a charge of −2, it has 5 O at 2.29 to 2.49 Å, where Ga had 5 O at 1.91 to 1.97 Å. At a charge of −1, with one unpaired electron and 83% of the atoms' spin on one O, it has 5 O at 2.28 to 2.37 Å, where Ga had 5 O at 1.91 to 1.97 Å. At a charge of 0, with two unpaired electrons and 78% of the atoms' spin on two O, it has 5 O at 2.26 to 2.38 Å, where Ga had 5 O at 1.91 to 1.97 Å.", "The defect's own relaxation in HSE06 gained 0.95 eV at 0, 0.03 eV at −1 and 0.04 eV at −2. With self-interaction taken out, the study in r²SCAN traps a hole 1.70 eV from the valence-band top, at a charge of −1. Methods can differ by half an eV or more on such a carrier, even on one structure.", "At a charge of −1 the defect can capture an electron from the conduction-band bottom, which frees 1.53 eV. The atoms then move, by 4.4 amu^½ Å in mass-weighted distance, and give 1.14 eV to phonons, so the emission peaks at 0.39 eV. Of that relaxation, 0.40 eV is the correction for the cell's size, mostly for the ions' polarisation beyond it. The motion and its forces are only those within the cell. By the forces that set off that motion, the phonons' mean energy is 42 meV, and so the Huang–Rhys factor is 27. That makes the band 0.51 eV wide at half its height in the cold, and 0.63 eV at 300 K. The two states' parabolas cross 0.03 eV up, which is the classical barrier to capture without light. Any error in HSE06's gap passes into these energies. Stiff modes rule the phonons' mean energy, so the Huang–Rhys factor is a lower bound. By these energies so much of what the capture frees goes to phonons that it would hardly give light, so its peak and width are only for information. This hybrid's light, as it's calculated here, wasn't checked against measurement.", "No run was made at a positive charge, since the search stops where PBEsol shows no level of the defect's own for more holes, so such a state isn't ruled out.", "HSE06 often makes so wide a gap too narrow, by a few tenths of an eV or, in the widest, by over 2 eV, so levels may lie further from one edge or both than is given, and one just inside the true gap may be missed.", "The search can miss holes that are trapped on separate anions, and the hybrid was given a further start for them only where its notes say so, on one choice of atoms. So a state with several holes may lie lower than any here, by some tenths of an eV or more, which would move or add levels on the valence band's side.", "A further hole began with its spin parallel to the others. "], "on DD-RSH-CAM": ["Our DFT code then relaxed the perfect cell and five of the defect's structures in DD-RSH-CAM, on the same lattice. The perfect cell's atoms moved by up to 0.02 Å, which gained 0.06 eV, and the defect's structures were given the same moves beforehand. The valence-band top and the gap of 4.49 eV are DD-RSH-CAM's by our DFT code for the crystal's own cell, whose atoms were relaxed likewise, but on a k-mesh and with its symmetry kept. That widened the gap by 0.06 eV. DD-RSH-CAM's share of exact exchange falls from 100% at short range to 24% at long range, which is the inverse of the crystal's electronic permittivity, and is half way between at 0.3 Å.", "At each structure's end our DFT code searched for a lower electronic state, with the net spin free. The atoms were held in that search, so it can miss a state that is lower only once they have moved. For the states that count it found none more than 0.03 eV lower.", "At a charge of 0 the defect was also relaxed from this hybrid's state at a charge of −1, with a further hole put on another O nearby, which gave the state that counts, whose gain on relaxing is from there.", "As the Fermi level rises through the gap, the defect's charge goes from 0 to −1, then −2. (0/−1) lies 1.90 eV above the valence-band top and 2.58 eV below the conduction-band bottom. (−1/−2) lies 2.94 eV above the valence-band top and 1.55 eV below the conduction-band bottom. No positive state was found to be stable in the gap.", "Counting from the valence-band top, the study from r²SCAN's energies, in HSE06's gap of 3.0 eV, has (0/−1) not settled; (−1/−2) at 1.70 eV. That puts (−1/−2) 1.33 eV below HSE06's conduction-band bottom. That study's energy at a charge of −1 isn't plain r²SCAN's, whose self-interaction tends to spread a carrier. The trapped hole's energy is taken from its orbital, as calculated in the same structure without that carrier.", "At a charge of −2, it has 5 O at 2.30 to 2.49 Å, where Ga had 5 O at 1.91 to 1.96 Å. At a charge of −1, with one unpaired electron and 89% of the atoms' spin on one O, it has 5 O at 2.30 to 2.39 Å, where Ga had 5 O at 1.91 to 1.96 Å. At a charge of 0, with two unpaired electrons and 85% of the atoms' spin on two O, it has 5 O at 2.26 to 2.38 Å, where Ga had 5 O at 1.91 to 1.96 Å.", "The defect's own relaxation in DD-RSH-CAM gained 0.91 eV at 0, 0.06 eV at −1 and 0.08 eV at −2. With self-interaction taken out, the study in r²SCAN traps a hole 1.70 eV from the valence-band top, at a charge of −1. Methods can differ by half an eV or more on such a carrier, even on one structure.", "At a charge of 0 the defect can capture an electron from the conduction-band bottom, which frees 2.58 eV. The atoms then move, by 2.1 amu^½ Å in mass-weighted distance, and give 1.10 eV to phonons, so the emission peaks at 1.48 eV. Of that relaxation, 0.36 eV is the correction for the cell's size, mostly for the ions' polarisation beyond it. The motion and its forces are only those within the cell. By the forces that set off that motion, the phonons' mean energy is 49 meV, and so the Huang–Rhys factor is 22. That makes the band 0.55 eV wide at half its height in the cold, and 0.64 eV at 300 K. The two states' parabolas cross 0.49 eV up, which is the classical barrier to capture without light. Any error in DD-RSH-CAM's gap passes into these energies. Stiff modes rule the phonons' mean energy, so the Huang–Rhys factor is a lower bound. This hybrid's light, as it's calculated here, wasn't checked against measurement.", "No run was made at a positive charge, since the search stops where PBEsol shows no level of the defect's own for more holes, so such a state isn't ruled out.", "In our tests on oxides of Zn, Cd or main-group metals, DD-RSH-CAM's gap was usually wider than the measured one, in nine of them by 0.7 eV on average. So this gap may be too wide, and levels may lie nearer one edge or both than is given.", "The search can miss holes that are trapped on separate anions, and the hybrid was given a further start for them only where its notes say so, on one choice of atoms. So a state with several holes may lie lower than any here, by some tenths of an eV or more, which would move or add levels on the valence band's side.", "A further hole began with its spin parallel to the others. "]}, "run_times": ["HSE06 single point, with a search for lower states, in our DFT code (63 atoms): 171 s on 8 vCPUs (AMD EPYC).", "HSE06 relaxation, with a search for lower states, in our DFT code, 2 runs (63 atoms): 124 to 1,428 s each on 8 vCPUs (AMD EPYC, Intel Xeon).", "HSE06 band edges of the host in our DFT code (7 atoms): 11 s on 16 vCPUs (AMD EPYC).", "HSE06 relaxation of the host's own cell in our DFT code (7 atoms): 36 s on 8 vCPUs (AMD EPYC).", "HSE06 band edges of the host in our DFT code (7 atoms): 19 s on 8 vCPUs (AMD EPYC).", "HSE06 relaxation, with a search for lower states, in our DFT code, 2 runs (63 atoms): 17 to 21 s each on one H200.", "HSE06 relaxation, with a search for lower states, in our DFT code, 2 runs (63 atoms): 21 to 44 s each on one H100.", "DD-RSH-CAM single point, with a search for lower states, in our DFT code, 2 runs (63 atoms): 296 to 498 s each on 8 vCPUs (AMD EPYC).", "DD-RSH-CAM relaxation, with a search for lower states, in our DFT code, 2 runs (63 atoms): 214 to 1,564 s each on 8 vCPUs (AMD EPYC).", "DD-RSH-CAM band edges of the host in our DFT code (7 atoms): 19 s on 16 vCPUs (AMD EPYC).", "DD-RSH-CAM relaxation of the host's own cell in our DFT code (7 atoms): 60 s on 8 vCPUs (AMD EPYC).", "DD-RSH-CAM band edges of the host in our DFT code (7 atoms): 63 s on 8 vCPUs (Intel Xeon).", "DD-RSH-CAM relaxation, with a search for lower states, in our DFT code, 3 runs (63 atoms): 25 to 40 s each on one H200.", "DD-RSH-CAM relaxation, with a search for lower states, in our DFT code (63 atoms): 73 s on one H100.", "HSE06 single point, with a search for lower states, in our DFT code (63 atoms): 10 s on one H100.", "HSE06 single point of a reference in our DFT code, 2 runs (1 to 4 atoms): 16 to 37 s each on 8 vCPUs (AMD EPYC).", "r²SCAN single point, with a search for lower states, in our DFT code, 3 runs (63 atoms): 26 to 38 s each on 8 vCPUs (AMD EPYC).", "r²SCAN single point of a reference in our DFT code, 2 runs (1 to 4 atoms): 4 s each on 8 vCPUs (AMD EPYC)."]}